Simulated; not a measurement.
{"formula": "CsSc3(SeO3)2F6", "space_group": "P-3m1", "property": "electric field gradients and quadrupole couplings", "method": {"name": "r²SCAN", "program": "dft", "known_error": "In our tests on 74 crystals, 83 quadrupole couplings of various elements lay typically 10% from the measured ones, and within 25% four times in five, though small ones can be far off."}, "notes": ["The gradients are for atoms at rest. Vzz is the tensor's principal value of largest size. A coupling is the size of eQVzz/h, for the isotope's tabulated quadrupole moment Q (Stone, IAEA, INDC(NDS)-0833, 2021). A site's number counts its element's sites in the structure's order.", "The remaining notes are on the crystal's structure and ground state.", "The gap in r²SCAN is typically 20 to 30% too narrow, by our tests."], "values": {"sites": {"Cs": {"Vzz_1e21_V_per_m2": 4.44, "asymmetry": 0.0, "isotope": "133Cs", "quadrupole_coupling_size_MHz": 0.368, "highest_NQR_line_MHz": 0.079}, "Sc1": {"Vzz_1e21_V_per_m2": -0.23, "asymmetry": 0.0, "Vzz_axis": "along c", "isotope": "45Sc", "quadrupole_coupling_size_MHz": 1.23, "highest_NQR_line_MHz": 0.263}, "Sc2": {"Vzz_1e21_V_per_m2": 2.3, "asymmetry": 0.0, "Vzz_axis": "along c", "isotope": "45Sc", "quadrupole_coupling_size_MHz": 12.2, "highest_NQR_line_MHz": 2.62}, "Se": {"Vzz_1e21_V_per_m2": -34.5, "asymmetry": 0.0}, "O": {"Vzz_1e21_V_per_m2": 13.6, "asymmetry": 0.0, "isotope": "17O", "quadrupole_coupling_size_MHz": 8.39, "highest_NQR_line_MHz": 2.52}, "F": {"Vzz_1e21_V_per_m2": 5.49, "asymmetry": 0.1}}}, "structure": {"cell": {"a": 5.673, "c": 10.741}, "sites": [["Cs", "1a", 0, 0, 0], ["Sc", "1b", 0, 0, 0.5], ["Sc", "2d", "1/3", "2/3", 0.2722], ["Se", "2d", "1/3", "2/3", 0.7547], ["O", "6i", 0.4875, 0.5125, 0.8271], ["F", "6i", 0.1669, 0.8331, 0.3907]], "relaxed_in": "r²SCAN", "starting_structure": "a calculated one from the Open Quantum Materials Database"}, "ground_state": {"method": "r²SCAN", "program": "dft", "energy_above_hull_meV_per_atom": 0, "magnetic_order": "none"}, "run_times": {"this_property": ["r²SCAN single point with electric field gradients (18 atoms, 196 k-points): 28 s on 4 vCPUs (Intel Xeon)."]}}